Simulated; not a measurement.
{"formula": "La3BiO7", "space_group": "Cmcm", "property": "refractive index and optical absorption", "method": {"name": "r²SCAN by independent particles, moved to HSE06's gap, without excitons, local fields, phonons or spin–orbit coupling", "program": "dft", "known_error": "In our tests on 54 crystals with direct gaps over 1.2 eV, it missed the refractive index measured below the gap by 3% on average, while Abbe numbers were about a quarter too high, and absorption near the edge was often only half the measured."}, "notes": ["If p, d or f levels of Bi form a band edge, spin–orbit coupling mixes them, which can brighten a weak or forbidden transition, though not one that parity forbids, and can shrink the spread between polarisations. r²SCAN misplaces the f levels of La, so the transitions from or to them are unreliable.", "The onsets share the error of HSE06's gap. In our tests on 150 semiconductors to which it gave 1 to 4 eV, HSE06 missed the measured gap by 0.3 eV on average, and was up to about 1 eV too narrow in ionic ones.", "The remaining notes are on the crystal's structure and ground state.", "The gap in r²SCAN is typically 20 to 30% too narrow, by our tests."], "structure": {"cell": {"a": 11.244, "b": 7.741, "c": 7.941}, "sites": [["La", "4a", 0, 0, 0], ["La", "8g", 0.229, 0.2903, 0.25], ["Bi", "4b", 0, 0.5, 0], ["O", "4c", 0, 0.4086, 0.25], ["O", "8g", 0.1312, 0.021, 0.25], ["O", "16h", 0.1284, 0.3075, 0.535]], "relaxed_in": "r²SCAN", "starting_structure": "a guess, made by putting other elements into another crystal's structure, and relaxing or resizing it with learned potentials"}, "values": {"refractive_index_at_long_wavelengths": 2.08, "electronic_permittivity": 4.33, "refractive_index_at_589_nm": 2.15, "refractive_index_at_589_nm_by_polarisation": {"along a": 2.16, "along b": 2.13, "along c": 2.16}, "birefringence_at_long_wavelengths": 0.024, "birefringence_at_589_nm": 0.037, "abbe_number": 21, "onset_of_direct_absorption_at_1_per_μm_eV": 3.45, "onset_above_band_gap_eV": 0.64, "onset_of_direct_absorption_at_10_per_μm_eV": 3.77, "direct_absorption_at_589_nm_per_μm": 0, "efficiency_of_an_ideal_solar_cell_0.5_μm_thick_by_direct_absorption_percent": 1.5}, "ground_state": {"method": "r²SCAN", "program": "dft", "energy_above_hull_meV_per_atom": 10, "magnetic_order": "none"}, "notes_on_the_results": {"notes": ["Every transition is moved up by 0.90 eV, which makes the least direct gap 3.12 eV, as in HSE06. The band gap in HSE06 is 2.82 eV, and without phonons nothing is absorbed between the two.", "The transition across r²SCAN's least direct gap, at Γ, is weak: its Kane energy 2|p|²/m is 0.09 eV, as a mean over polarisations (0.00 along a, 0.28 along b and 0.00 along c). The first transition at that point whose mean Kane energy is 1 eV or more lies 0.49 eV higher.", "Direct absorption that is under 1 per μm, but can still matter in a thick piece, begins at the least direct gap of 3.12 eV.", "Some polarisation reaches 1 per μm at 3.44 eV, and at 3.64 eV all of them do, a spread of 0.20 eV. By axis, it is first reached at 3.51 eV along a, 3.64 eV along b and 3.44 eV along c.", "Up to 10 eV, the mean ε₂, smoothed, has peaks of 2.2 at 4.9 eV and 7.6 at 7.6 eV.", "Sunlight (AM1.5G) offers 3.0 mA/cm² above the band gap of 2.82 eV, of which a film 500 nm thick on a mirror, with no reflection at its front, absorbs 0.7 by direct transitions. With only the radiative loss of a perfect absorber with that gap, a film's efficiency would be 1.5%. With so indirect a gap a real film also absorbs with a phonon's help, as silicon does, and could be far more efficient.", "The remaining notes are on the crystal's structure and ground state.", "The crystal lies 10 meV per atom above another structure of this formula, one from Alexandria in space group Cmcm too but with its atoms arranged differently."]}, "run_times": {"this_property": ["HSE06 single point (22 atoms, 36 k-points): 26 s on 16 vCPUs (AMD EPYC).", "r²SCAN single point with independent-particle optics, 2 runs (22 atoms, 48 k-points): 27 s (1 k-point for the optics, 105 empty bands) and 10 min (144 empty bands) on 4 vCPUs (AMD EPYC).", "Together these used 50 vCPU-minutes."]}}